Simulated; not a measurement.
{"formula": "BaHgNiF6", "space_group": "P-31c", "property": "relaxed structure and formation energy", "method": {"name": "r²SCAN+U (U = 2.4 eV on Ni)", "program": "dft", "known_error": "On oxides and halides with a U in our tests, it missed measured formation enthalpies by 0.03 eV per atom and volumes by 1% on average. Its competing phases and elements may have used any of our builds. Put on one zero, their energies agreed within 0.13 meV per atom in nine of ten, but about one magnetic run in fifty ended in another state."}, "notes": ["A learned potential took the relaxation's first steps, and DFT finished it. No distortion of lower symmetry was looked for, except any that an order of spins or orbitals brings, so the crystal may be unstable against one.", "The values with spin–orbit coupling rest on a further run, with no atom moved and the spins started along c. All the others leave it out.", "The hull is built from a list of measured and predicted phases of these elements, in the same method. Most of those were relaxed by a learned potential and then loosely by DFT, which in a few left the potential's cell as it was.", "The energies of the metals with a U, and of O₂, F₂ and Cl₂, each have a shift that is fitted to measured formation enthalpies.", "In our tests on fluorides of Cr and Co, the method favoured the metal's higher valence by about 0.2 eV per metal atom, which bears on the energy above the hull.", "The formation energy is relative to bcc Ba, solid Hg, Ni's fitted energy and F₂'s fitted energy.", "Our list of phases has no other structure of this formula, so none was compared.", "In our tests on five chlorides and bromides, the gap in r²SCAN with a U was up to 1.5 eV too narrow. We have tested no fluoride, whose gap may be several eV too narrow.", "r²SCAN+U can choose the wrong magnetic order, or give one to a crystal that really has none."], "caution": "Some of these results are doubtful; see the notes after them.", "structure": {"cell": {"a": 5.719, "c": 10.859}, "sites": [["Ba", "2b", 0, 0, 0], ["Hg", "2c", "1/3", "2/3", 0.25], ["Ni", "2d", "2/3", "1/3", 0.25], ["F", "12i", 0.0386, 0.3832, 0.6446]], "relaxed_in": "r²SCAN+U (U = 2.4 eV on Ni)", "before_relaxation": {"source": "a calculated one from the Alexandria database", "space_group": "P-31c", "cell": {"a": 5.809, "c": 10.911}, "sites": [["Ba", "2b", 0, 0, 0], ["Hg", "2c", "1/3", "2/3", 0.25], ["Ni", "2d", "2/3", "1/3", 0.25], ["F", "12i", 0.0394, 0.3841, 0.6439]]}}, "values": {"formation_energy_eV_per_atom": -2.672, "energy_above_hull_meV_per_atom": 55, "band_gap_eV": 3.25, "gap_is_direct": false, "least_direct_gap_eV": 3.32, "density_g_per_cm3": 5.51, "volume_Å3_per_atom": 17.09, "magnetic_order": "ferromagnetic", "kind_of_order_is_decided_in_this_method": false, "net_moment_μB_per_formula_unit": 2.0, "formation_energy_with_spin_orbit_eV_per_atom": -2.665, "band_gap_with_spin_orbit_eV": 3.22, "dimensions_of_bonding": 3, "is_polar": false, "nearest_neighbours_Å": {"Ni–F": 2.01, "Hg–F": 2.3, "Ba–F": 2.61}, "neighbours": {"Ba": "6 F at 2.61 Å [BaF₆ octahedron]", "Hg": "6 F at 2.30 Å [HgF₆ octahedron, angles 74 to 97°]", "Ni": "6 F at 2.01 Å [NiF₆ octahedron]", "F": "1 Ni at 2.01 Å, 1 Hg at 2.30 Å (Ni–F–Hg 100°) and 1 Ba at 2.61 Å"}, "shortest_distances_of_other_pairs_Å": {"Hg–Ni": 3.3}, "lowest_mixture_of_other_formulas": [{"formula": "Ba2Ni3F10", "space_group": "C2/m", "share_of_atoms": 0.556, "formation_energy_eV_per_atom": -3.089, "structure_is_from": "the Materials Project"}, {"formula": "HgF2", "space_group": "Fm-3m", "share_of_atoms": 0.278, "formation_energy_eV_per_atom": -1.628, "structure_is_from": "the Materials Project"}, {"formula": "Ba2HgF6", "space_group": "P-3", "share_of_atoms": 0.167, "formation_energy_eV_per_atom": -3.348, "structure_is_from": "our own calculations"}], "energy_above_that_mixture_meV_per_atom": 55}, "notes_on_the_results": {"notes": ["The lowest orders that were compared lie within 1 meV per magnetic atom of each other, so in this method the crystal would order only below about 10 K, if at all, unless other pairs of spins couple more strongly.", "Through its 6 F, Ba shares corners with 6 Hg and 6 Ni. Through its 6 F, Hg shares edges with 3 Ni, and corners with 6 Ba. Through its 6 F, Ni shares edges with 3 Hg, and corners with 6 Ba.", "The magnetic order is undecided, since the lowest states are too close to rank with confidence.", "Occupations of the d shells' natural orbitals, out of 1 for each spin, with U = 2.4 eV on Ni: Ni, majority 1.00 × 5 and minority 1.00 × 3, 0.10 × 2.", "The band gap runs from the top of the valence bands at L in the minority spin to the bottom of the conduction bands at Γ in the other. The least direct gap within one spin lies at Γ."]}, "run_times": {"relaxation_and_ground_state": ["The learned potential PET-OMat, first guess at the structure, which DFT may not use (18 atoms): 7 s on 4 vCPUs (AMD EPYC).", "r²SCAN+U single point, 5 runs (18 atoms): from 16 s (48 k-points, light settings) to 36 s (48 k-points, spin-polarised, light settings) on 4 vCPUs (Intel Xeon), summing to 2.4 min.", "r²SCAN+U single point, 6 runs (spin-polarised): from 9 s (36 atoms, 24 k-points, light settings) to 23 s (18 atoms, 196 k-points) on 16 vCPUs, summing to 92 s.", "r²SCAN+U relaxation (18 atoms, 48 k-points, spin-polarised, 5 steps): 11 s on 16 vCPUs (Intel Xeon).", "r²SCAN+U single point with band energies, 2 runs (18 atoms, 196 k-points, spin-polarised): 15 s (bands at 40 k-points) and 17 s (bands at 15 k-points) on 16 vCPUs.", "r²SCAN+U single point with band energies (18 atoms, 32 k-points, bands at 12 k-points, spin-polarised): 50 s on 4 vCPUs (Intel Xeon).", "r²SCAN+U+SOC single point with band energies (18 atoms, 32 k-points, bands at 12 k-points): 21 s on 16 vCPUs (Intel Xeon).", "Together these used 55 vCPU-minutes."]}}